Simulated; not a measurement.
{"formula": "MnIrSn", "space_group": "F-43m", "property": "relaxed structure and ground state", "method": {"name": "PBE", "program": "dft", "in_general": "The crystal is relaxed with density functional theory in a plane-wave PAW code, using PBE, a GGA functional, with spin. DFT starts from a learned potential's guess (PET-MAD or PET-OMat) where that lies near the starting structure, and from the starting structure too where the guess goes far. A few collinear magnetic orders are tried wherever a moment survives, and the relaxation keeps the starting symmetry unless such an order lowers it. All this is at 0 K, for perfectly ordered crystals, without zero-point energy, spin–orbit coupling, a Hubbard U or long-range dispersion forces."}, "caution": "Some of these results are doubtful; see the notes after them.", "structure": {"cell": {"a": 6.145}, "sites": [["Mn", "4a", 0, 0, 0], ["Ir", "4c", 0.25, 0.25, 0.25], ["Sn", "4b", 0.5, 0.5, 0.5]], "relaxed_in": "PBE", "starting_structure": "a calculated one from the Open Quantum Materials Database", "before_relaxation": {"space_group": "F-43m", "cell": {"a": 6.149}, "sites": [["Mn", "4a", 0, 0, 0], ["Ir", "4c", 0.25, 0.25, 0.25], ["Sn", "4b", 0.5, 0.5, 0.5]]}}, "values": {"volume_Å3_per_atom": 19.34, "density_g_per_cm3": 10.47, "formation_energy_eV_per_atom": -0.099, "band_gap_eV": 0.0, "magnetic_order": "antiferromagnetic", "net_spin_moment_μB_per_formula_unit": 0.0, "largest_atomic_spin_moment_μB": 3.51}, "notes_on_the_results": {"notes": ["Relaxed MnIrSn: space group F-43m, 3 atoms in the primitive cell, 19.34 Å³ per atom, 10.47 g/cm³", "Neighbours: Mn has 4 Ir at 2.66 Å and 6 Sn at 3.07 Å. Ir has 4 Mn at 2.66 Å and 4 Sn at 2.66 Å. Sn has 4 Ir at 2.66 Å and 6 Mn at 3.07 Å.", "Formation energy: −0.099 eV per atom, from α-Mn (space group I-43m, taken as ferrimagnetic, unlike the real metal), fcc Ir (space group Fm-3m) and grey Sn (space group Fd-3m).", "Magnetism: antiferromagnetic, with no net moment. Spins are opposed in half of the Mn–Mn pairs at 4.35 Å and in all at 6.14 Å. The spins form alternating (111) layers, 3.5 Å apart. The moments within atomic spheres, whose radii are about 0.4 of each atom's shortest bond and so grow with it, are Mn ±3.51, Ir ±0.04 μB.", "This is the lowest state found from six collinear starts. On the structure relaxed from parallel spins, rougher runs with fewer k-points give the states these energies in meV per Mn, by the share of Mn–Mn pairs that are opposed: 2/3 at 4.35 Å and 1/3 at 6.16 Å, −154; this order (half at 4.35 Å and all at 6.16 Å), −153; 2/3 at 4.35 Å and none at 6.16 Å, −153; 7/12 at 4.35 Å and half at 6.16 Å, −136; parallel, 0. With each relaxed and with the full k-points, this state lies 163 meV per Mn below parallel spins. The order that is lowest in the list has no final run to set against this one, so the pattern of the opposed spins is in doubt. The list leaves out further states, from −98 up.", "This order shifts atoms by up to 0.04 Å, which is averaged out in the structure above.", "Band gap (PBE): none, so it is a metal. The density of states at the Fermi level, averaged over about 0.1 eV, is 0.56 per eV per atom."], "on_the_method": {"caveats": ["The order that is lowest in the list has no final run to set against this one, so the pattern of the opposed spins is in doubt."]}}, "run_times": {"this_calculation": ["The learned potential PET-OMat, first guess at the structure, which DFT may not use (3 atoms): 10 s on 4 vCPUs (AMD EPYC).", "PBE single point, 10 runs (spin-polarised): from 3 s (3 atoms, 6×6×6 k-mesh) to 49 s (12 atoms, 128 k-points, light settings) on 4 vCPUs, summing to 3.3 min.", "PBE relaxation, 3 runs (spin-polarised): from 4 s (3 atoms, 9×9×9 k-mesh, 5 steps) to 22 s (6 atoms, 392 k-points, 5 steps) on 4 vCPUs (AMD EPYC), summing to 45 s.", "PBE relaxation (6 atoms, 864 k-points, spin-polarised, 3 steps): 10 s on 16 vCPUs (Intel Xeon).", "PBE single point with band energies (6 atoms, 864 k-points, bands at 213 k-points, spin-polarised): 19 s on 16 vCPUs (AMD EPYC).", "Together these used 25 vCPU-minutes."]}}